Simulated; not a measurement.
{"formula": "Y4RhSe2", "space_group": "Cmcm", "property": "Bader charges", "method": {"name": "r²SCAN+rVV10, with Bader's analysis of the density", "program": "our DFT code", "known_error": "In our tests on over 100 crystals, our DFT code's and VASP's mean charges of an element differed by 0.01 e in the median, and by about 0.3 e at most, in perchlorates, where our DFT code's match a calculation with all the electrons."}, "notes": ["Sites are numbered by element in the order of the structure's list, and are given only where an element's atoms differ by 0.05 e or more.", "A Bader charge is not an oxidation state: in a salt it's usually smaller, and in an alloy it also counts how the atoms share the space.", "Our own script averages the atoms' charges, and gives any maximum of the density on a bond between two like atoms of a non-metal or metalloid to those atoms."], "caution": "Some of these results are doubtful; see the notes after them.", "structure": {"cell": {"a": 3.833, "b": 13.117, "c": 14.036}, "sites": [["Y", "4a", 0, 0, 0], ["Y", "4c", 0, 0.4522, 0.25], ["Y", "8f", 0, 0.2922, 0.63], ["Rh", "4c", 0, 0.1043, 0.25], ["Se", "8f", 0, 0.3584, 0.0642]], "relaxed_in": "r²SCAN+rVV10", "starting_structure": "a calculated one from the Alexandria database"}, "values": {"mean_charges_e": null}, "ground_state": {"method": "r²SCAN+rVV10", "program": "our DFT code", "energy_above_hull_meV_per_atom": 52, "magnetic_order": "ferromagnetic", "kind_of_order_is_decided_in_this_method": false}, "notes_on_the_results": {"notes": ["A run for this analysis departs from the ground state's: a moment differs by 0.29 μB. So one of the two isn't converged, or they are in different states. For that reason its figures, which follow, don't count as the crystal's values.", "Bader charges, in e, as each element's mean: Y +1.51, Rh −2.81 and Se −1.62.", "Where an element's atoms differ, their charges by site are: Y1 +1.62, Y2 +1.46 and Y3 +1.49.", "The atoms' regions have mean volumes, in Å³, of: Y 18.6, Rh 40.1 and Se 31.0.", "The remaining notes are on the crystal's structure and ground state.", "The magnetic order is undecided, since the lowest states are too close to rank with confidence. DFT often gives a metal weak moments that the real one lacks, so this one's may not be real."]}, "run_times": {"this_property": ["Our DFT code, r²SCAN+rVV10 single point with Bader charges (14 atoms, 324 k-points, spin-polarised): 1.7 min on 16 vCPUs (AMD EPYC)."]}}